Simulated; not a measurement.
{"formula": "Cs2KFeF6", "space_group": "Fm-3m", "property": "electronic permittivity and Born charges", "method": {"name": "HSE06 perturbation theory, with the ions held, on the structure from r²SCAN+U (U = 2.5 eV on Fe), in its magnetic order", "program": "dft", "known_error": "In our tests of HSE06 on 15 magnetic insulators, beside four in which it gave no value or didn't finish, the electronic permittivity was typically 6% from the measured one, and no crystal's mean error was much over 10%, except in two compounds of Eu, whose values were 20 and 51% too high."}, "notes": ["The indices and the reflectance, at normal incidence, hold well below the gap and above the vibrations, and the polarisability is by Clausius and Mossotti's relation.", "Tensors have x along a and y in the plane of a and b, and a Born tensor is that of the atom at its site's listed position, with a row for each direction of the field.", "The structure's stability wasn't tested in HSE06.", "The remaining notes are on the crystal's structure and ground state.", "In our tests on five chlorides and bromides, the gap in r²SCAN with a U was up to 1.5 eV too narrow. We have tested no fluoride, whose gap may be several eV too narrow.", "r²SCAN+U can choose the wrong magnetic order, or give one to a crystal that really has none."], "caution": "The crystal's structure or ground state is in some doubt; see the notes after the results.", "values": {"electronic_permittivity": 2.25, "refractive_index": 1.5, "principal_refractive_indices": [1.499, 1.499, 1.499], "birefringence": 0.0, "reflectance_below_the_gap": 0.04, "electronic_polarisability_Å3_per_formula_unit": 13.0, "electronic_permittivity_tensor": [[2.25, 0, 0], [0, 2.25, 0], [0, 0, 2.25]], "born_charges_e": [{"site": "Cs", "mean": 1.33}, {"site": "K", "mean": 1.3}, {"site": "Fe", "mean": 3.19}, {"site": "F", "mean": -1.19, "tensor": [[-1.66, 0, 0], [0, -0.96, 0], [0, 0, -0.96]]}]}, "structure": {"cell": {"a": 9.044}, "sites": [["Cs", "8c", 0.25, 0.25, 0.25], ["K", "4a", 0, 0, 0], ["Fe", "4b", 0.5, 0.5, 0.5], ["F", "24e", 0.2844, 0, 0]], "relaxed_in": "r²SCAN+U (U = 2.5 eV on Fe)", "starting_structure": "a calculated one from the Materials Project"}, "ground_state": {"method": "r²SCAN+U", "program": "dft", "energy_above_hull_meV_per_atom": 0, "magnetic_order": "ferromagnetic", "kind_of_order_is_decided_in_this_method": false}, "notes_on_the_results": {"notes": ["The remaining notes are on the crystal's structure and ground state.", "The magnetic order is undecided, since the lowest states are too close to rank with confidence.", "The gap depends on the order: in r²SCAN+U and on the same k-points, another state, with opposed spins and no net moment, has a gap that is 0.09 eV wider."]}, "run_times": {"this_property": ["HSE06 single point (10 atoms, 16 k-points, spin-polarised): 8 s on 16 vCPUs (AMD EPYC).", "HSE06 DFPT permittivity and Born charges with their ground state (10 atoms, 16 k-points, further k-points of its own for the field's response, spin-polarised): 66 s on 16 vCPUs (AMD EPYC).", "Together these used 20 vCPU-minutes."]}}